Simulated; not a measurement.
{"formula": "K2Sn(NH2)6", "space_group": "R-3", "property": "point defect", "of": {"defect": "Ba on K's site"}, "method": {"name": "r²SCAN supercell at one k-point, searched from several starting structures in PBEsol, corrected for its size, and set against HSE06's band edges", "program": "VASP 6.6.1, with our DFT code for the band edges and the permittivity, and pydefect 0.10.1 for the correction"}, "notes": ["Charges from +1 to −1 were calculated, in a supercell of 84 atoms whose images lie 9.9 Å apart. There, at one mean-value k-point, away from Γ, VASP relaxed ten defect structures with PBEsol, and then, with r²SCAN, the best at each charge that the defect held. A relaxation stops, often at its first step in the second functional, once it is predicted to gain under 4 meV more in the first or 8 meV in the second, and that gain is counted. One that runs out of steps may have up to 50 meV left. The size correction (after Kumagai and Oba) uses a static permittivity of 4.7 to 5.3 by axis.", "The remaining notes are on the crystal's structure and ground state.", "The gap in r²SCAN is typically 20 to 30% too narrow, by our tests."], "caution": "Some of these results are doubtful; see the notes after them.", "values": {"host_band_gap_eV": 3.84, "stable_charges": [1, 0], "further_charges_may_be_stable": true, "transition_levels": [{"charges": "+1/0", "above_valence_band_eV": null, "below_conduction_band_eV": null}], "formation_energy_with_fermi_level_at_valence_band_top_eV": {"+1": -2.29, "0": null}, "formation_energy_with_fermi_level_in_mid_gap_eV": -0.37, "growth_for_these_energies": {"chemical_potentials_from_elements_at_0_K_eV": {"Ba": -2.26, "K": -0.71}, "in_equilibrium_with": ["solid K₆Sn₂₅ from the Materials Project", "solid K(NH₃)₂NH₂ from the Materials Project", "solid KSn from the Materials Project", "solid Ba(NH₂)₂ from our own calculations"]}, "unpaired_electrons": {"+1": 0, "0": 1}}, "structure": {"cell": {"a": 6.317, "c": 20.026}, "sites": [["K", "6c", 0, 0, 0.178], ["Sn", "3a", 0, 0, 0], ["N", "18f", 0.003, 0.2795, 0.0657], ["H", "18f", 0.0421, 0.7636, 0.2957], ["H", "18f", 0.0692, 0.5534, 0.2584]], "relaxed_in": "r²SCAN", "starting_structure": "a calculated one from the Materials Project"}, "ground_state": {"method": "r²SCAN", "program": "our DFT code", "energy_above_hull_meV_per_atom": 0, "magnetic_order": "none"}, "notes_on_the_results": {"notes": ["Aligned by the mean electrostatic potential, HSE06's valence-band top lies 0.60 eV below r²SCAN's, and its conduction-band bottom 0.27 eV above r²SCAN's, whose gap is 2.96 eV with the supercell's settings. These values leave out spin–orbit coupling, which hardly changes the ground state's gap. Unless it is said below, a deep level stays put while those edges move, so its depth changes by that edge's shift.", "It isn't known whether the defect can turn negative.", "At a charge of +1, it has 6 N at 2.85 to 2.87 Å and 9 H at 2.95 to 3.44 Å, where K had 6 N at 2.85 to 2.93 Å and 9 H at 2.87 to 3.46 Å. At a charge of 0 the defect has the localised electron. 30% of its orbital is on one Sn, with 41% in all on six N nearby. The Sn's 6 bonds to N, of 2.17 to 2.22 Å, lengthen by between 0.09 and 0.22 Å.", "By these energies the crystal can't form from H₂ and N₂ at 1000 K and 1 bar (−0.71 eV for H and −1.03 eV for N), so the growth that needs the least of those gases is taken, whether or not it is the best.", "The following capture's numbers are only for information, and aren't settled, since the energy of one of its two charges isn't. At a charge of 0 the defect can capture a hole from the valence-band top, which frees 3.62 eV. The atoms then move, by 1.9 amu^½ Å in mass-weighted distance, and give 0.94 eV to phonons, so the emission peaks at 2.68 eV. Of that relaxation, 0.28 eV is the correction for the cell's size, mostly for the ions' polarisation beyond it. The motion and its forces are only those within the cell. By the forces that set off that motion, the phonons' mean energy is 47 meV, and so the Huang–Rhys factor is 20. That makes the band 0.49 eV wide at half its height in the cold, and 0.58 eV at 300 K. The two states' parabolas cross 1.9 eV up, which is the classical barrier to capture without light. Any error in HSE06's gap passes into these energies.", "At a charge of −1 the extra electrons spread widely from each of the search's usual starting structures that settled in PBEsol, whose conduction band lies too low. So four distorted starting structures were relaxed again at a k-point where that band lies 0.56 eV higher. None gave a settled structure with those electrons localised in the gap. A DX centre isn't ruled out.", "At a charge of 0 the electron is loosely trapped. In our tests such ones came out up to 1.1 eV deeper than in HSE06, so that charge's energy and levels aren't settled.", "These numbers aren't settled, and are only for information. With the Fermi level at the valence-band top, the formation energy came out at 1.33 eV at a charge of 0. A localised carrier's energy is from an orbital of the distorted cell without it, and moves with its band edge from r²SCAN to HSE06. Counted from the valence-band top, the runs put the level (+1/0) at 3.62 eV.", "With the Fermi level less than 2.29 eV above the valence-band top its energy is below zero, so it would form until it had pushed the Fermi level back.", "Only the nearest neighbours are listed, so longer bonds may be left out. HSE06 often makes so wide a gap too narrow, by a few tenths of an eV or, in the widest, by over 2 eV, so levels may lie further from one edge or both than is given, and one just inside the true gap may be missed. The edges' error also passes into the formation energies of charged states, and of those with a shallow or localised carrier."], "on_the_method": {"known_error": "Twenty donors' levels were 0.15 eV from measured ones on average, but the seven deeper than 0.1 eV were 0.4 off and the worst 1.4; formation energies were 0.5 eV off for Schottky and Frenkel pairs, nearly all in halides, and a like calculation of neutral oxygen vacancies was 0.8 eV off."}}, "run_times": {"this_property": ["Our DFT code, r²SCAN single point (21 atoms, 50 k-points): 6 s on 4 vCPUs (AMD EPYC).", "Our DFT code, HSE06 single point (21 atoms, 50 k-points): 31 s on 16 vCPUs (AMD EPYC).", "Our DFT code, r²SCAN single point with band energies (21 atoms, 98 k-points, bands at 4 k-points): 9 s on 4 vCPUs (AMD EPYC).", "Our DFT code, r²SCAN DFPT Γ-point phonons, permittivity and Born charges with their ground state (21 atoms, 81 k-points, further k-points of its own for the field's response): 32 s on 16 vCPUs (AMD EPYC).", "pydefect, finite-size charge corrections, 12 runs: 2 to 4 s each on 4 vCPUs (AMD EPYC), summing to 34 s.", "Its runs, timed or not, include those on the perfect crystal, and any on an element, but not those behind its hull of competing phases."]}}